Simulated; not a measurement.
{"kind": "a ferroelectric domain wall's energy and its barrier to moving", "material": "ZnSe", "phase": "wurtzite (P6₃mc), whose non-polar parent has flat hexagonal layers. That phase is assumed, and needn't be the stable one, nor switch in practice", "condition": "a bulk crystal strained across its polar axis, by +3% in both directions, with c relaxed, as in a film", "wall": "180° wall on (10-10), the zigzag inversion boundary IDB*", "method": "Plane-wave PAW DFT at 0 K, with no applied field and no zero-point energy, in our DFT code, whose builds are named with the runs below. The main method is r²SCAN+rVV10, on whose forces the structures were relaxed. The periodic cell has 36 sites and two walls, and is 32 Å long. Its first two vectors are the single domain's, and its third was free, under that domain's own stress, so that the energies are enthalpies. The two domains were joined at a plane and relaxed, from 3 starts. The learned potential PET-MAD then relaxed 15 shaken or shifted copies of one wall, and found no other low form that passed our tests. The step is a climbing elastic band of 7 images, on which one wall moves by 3.55 Å to its next like place, everywhere at once. PET-MAD relaxed 4 starting paths, and DFT 1 of them, with steps that the potential proposed. All that was done again in r²SCAN and PBEsol, each from its own relaxed crystal. The values in LDA and HSE06 are single points on the main method's structures, stretched to each one's own lattice, which tend to agree better than separate relaxations would. Our DFT code's energies are on a 3×5×1 k-mesh through Γ, where the relaxations had it shifted, at a cutoff of 450 eV (300 in HSE06). Its search for lower electronic states was on for each of those points, which were closed shells, without spin. A real wall moves far more easily, by small nuclei and with the help of heat.", "numerical_checks": "In a few early wurtzites and PbTiO₃, VASP's wall energies and barriers on the same structures lay within 3% of these. In 19 walls a search three times as wide changed no energy by over 0.1%, and lowered no barrier by over 3.4 mJ/m² (7%). In short cells of 17 wurtzites and PbTiO₃ the RPA's wall energies lay 3 to 14% over r²SCAN's, and its barriers within 9%. In AgI, CuI and CuBr its energies were 25 to 290% higher, and its barriers up to 41%. In nine fluorites its energies lay within 3%, but for the Pbca wall's, which were about 10 mJ/m² (35 to 71%) lower, and its barriers were up to 54% higher. In longer cells GaN's values moved by under 1%, and the energy and barrier of PbTiO₃'s 90° wall by 1.5 and 11%.", "series": ["The 180° wall on (10-10), the zigzag inversion boundary IDB*, in bulk ZnSe that is strained across its polar axis, changing the biaxial strain"], "lab_check": "No measured barrier or binding energy was found, nor any directly measured wall energy, so those are unchecked. The main method met five of six marks on walls' structure and gap, which were set beforehand. At GaN's (10-10) wall one domain's Ga layers lie 7.5 pm along c from the other's N layers, against a measured 8 ± 1 (7% less), and the wall expands by 4.7 pm, against 0 ± 4, which is the miss (1.7% of the planes' spacing; Labat et al., doi:10.1021/acsnano.5b03857). That plane is lower than (11-20), as is seen. The gap there is unchanged within 0.4%, where luminescence suggests a fall of 0.55% (arXiv:1607.04036). That met its mark only barely, so small changes of a gap shouldn't be trusted. In GaN with 31% Sc, the steps between facing columns are 2% larger for the metals, and 15% smaller for N, than those imaged in a film that its authors modelled at that share (arXiv:2312.08645).", "wall_energy_mJ_per_m2": {"r²SCAN+rVV10": 114.0, "r²SCAN": 102.2, "PBEsol": 101.6, "LDA": 117.8, "HSE06": 93.3}, "barrier_to_one_step_mJ_per_m2": {"r²SCAN+rVV10": 198.8, "r²SCAN": 196.8, "PBEsol": 201.3, "LDA": 215.9, "HSE06": 190.8}, "agreement": "The methods agree on the sign of the wall's energy, and span 21% of the largest value. The methods agree on the sign of the barrier, and span 12% of the largest value.", "frame": "The wall lies in the xy plane, with the domain A above it and B below, and a step moves it upwards, so that B grows. From the non-polar parent, A's cations are shifted against its anions towards +x, and B's towards −x, and at a 90° wall both towards +z as well. A row is a line of atoms along x.", "in_r²SCAN+rVV10": {"single_domain": {"lattice_Å": {"a": 4.101, "c": 6.433}, "tensile_stress_GPa": {"a": 3.7, "c": 0.0}, "change_of_polarisation_as_the_wall_passes_by_Berry_phases_µC_per_cm2": 109.5}, "expansion_across_the_wall_pm": 9, "offset_of_A's_cation_lattice_from_B's_along_x_and_y_pm": [108, 0], "rows_across_the_wall": {"columns": "element, height above the wall (Å), shift along x (Å) from the middle of its three anions in the basal plane and the two along c", "rows": ["Zn -5.9 -0.758", "Zn -4.7 -0.765", "Zn -2.4 -0.741", "Zn -1.2 -0.690", "Zn 1.2 0.690", "Zn 2.4 0.740", "Zn 4.7 0.766", "Zn 5.9 0.758", "Zn 8.3 0.760"]}, "bonds_and_charges": {"about": "An ion's neighbours are the counter-ions within 1.27 times the mean of its three shortest bonds.", "in_a_domain": {"Zn": {"ions_by_number_of_neighbours": {"4": 2}, "shortest_mean_longest_bond_Å": [2.456, 2.479, 2.488], "least_and_most_Bader_charge": [0.85, 0.85]}, "Se": {"least_and_most_Bader_charge": [-0.85, -0.85]}}, "within_2.9_Å_of_the_wall": {"Zn": {"ions_by_number_of_neighbours": {"4": 4}, "shortest_mean_longest_bond_Å": [2.458, 2.48, 2.535], "least_and_most_Bader_charge": [0.85, 0.85]}, "Se": {"least_and_most_Bader_charge": [-0.86, -0.84]}}, "the_same_at_the_top_of_the_step": {"Zn": {"ions_by_number_of_neighbours": {"3": 1, "4": 2}, "shortest_mean_longest_bond_Å": [2.433, 2.464, 2.508], "least_and_most_Bader_charge": [0.85, 0.87]}, "Se": {"least_and_most_Bader_charge": [-0.91, -0.84]}}}, "step": {"wall's_area_in_the_cell_Å2": 26.4, "images'_energies_meV": [0, 78, 251, 326, 195, 326, 250, 77, 0], "share_of_the_step's_dipole_by_formal_charges": [0.0, 0.06, 0.17, 0.29, 0.5, 0.71, 0.83, 0.94, 1.0], "furthest_move": "Zn, by 1.06 Å", "order": "The cell's 2 moving rows go one after another.", "field_that_would_tilt_every_image_below_the_start_to_first_order_MV_per_cm": 23.0}}, "in_r²SCAN": {"lattice_Å": {"a": 4.12, "c": 6.463}, "tensile_stress_GPa": {"a": 3.6, "c": 0.0}, "change_of_polarisation_as_the_wall_passes_by_Berry_phases_µC_per_cm2": 108.8}, "in_PBEsol": {"lattice_Å": {"a": 4.096, "c": 6.419}, "tensile_stress_GPa": {"a": 3.5, "c": 0.0}, "change_of_polarisation_as_the_wall_passes_by_Berry_phases_µC_per_cm2": 110.0}, "band_edges": {"about": "On the k-mesh, with the potentials lined up in the middles of the domains.", "r²SCAN+rVV10": {"gap_of_a_single_domain_eV": 1.717, "gap_of_the_cell_with_walls_eV": 1.702, "shifts_of_its_valence_and_conduction_edges_eV": [0.02, 0.01]}, "HSE06": {"gap_of_a_single_domain_eV": 2.139, "gap_of_the_cell_with_walls_eV": 2.123, "shifts_of_its_valence_and_conduction_edges_eV": [0.03, 0.01]}}, "structure_in_r²SCAN+rVV10": {"about": "The atoms within 5.5 Å of the plane where the domains were joined, in Å.", "cell": [[6.433, 0.0, 0.0], [0.0, 4.101, 0.0], [0.0, 2.05, 32.151]], "atoms": ["Zn 2.738 0.000 -4.792", "Se 0.284 0.000 -4.754", "Zn -0.463 0.000 -2.373", "Se 3.512 0.000 -2.427", "Zn 2.722 2.051 -1.301", "Se 0.255 2.050 -1.190", "Zn 0.623 2.051 1.317", "Se 3.090 2.051 1.208", "Zn 3.808 4.101 2.391", "Se -0.167 4.101 2.443", "Zn 0.607 4.101 4.808", "Se 3.061 4.101 4.773"]}, "run_times": ["r²SCAN+rVV10 relaxation of the unit cell in our DFT code, with starts or steps proposed by the learned potential PET-MAD, and its Berry phases, 2 runs (4 atoms): 87 to 141 s each on 8 vCPUs (Intel Xeon).", "r²SCAN+rVV10 relaxations and elastic bands of a clean wall in our DFT code, with starts or steps proposed by the learned potential PET-MAD (36 atoms): 255 s on 16 vCPUs (AMD EPYC).", "r²SCAN+rVV10 single points in our DFT code, with a search for lower electronic states (36 atoms): 33 s on 16 vCPUs (AMD EPYC).", "LDA relaxation of the unit cell in our DFT code, with starts or steps proposed by the learned potential PET-MAD, and its Berry phases, 2 runs (4 atoms): 85 to 88 s each on 8 vCPUs (Intel Xeon).", "LDA single points in our DFT code, with a search for lower electronic states (36 atoms): 21 s on 16 vCPUs (AMD EPYC).", "HSE06 relaxation of the unit cell in our DFT code, with starts or steps proposed by the learned potential PET-MAD, 2 runs (4 atoms): 32 to 44 s each on 8 vCPUs (AMD EPYC, Intel Xeon).", "HSE06 single points in our DFT code, with a search for lower electronic states (36 atoms): 432 s on 16 vCPUs (AMD EPYC).", "r²SCAN relaxation of the unit cell in our DFT code, with starts or steps proposed by the learned potential PET-MAD, and its Berry phases, 2 runs (4 atoms): 35 to 72 s each on 8 vCPUs (AMD EPYC, Intel Xeon).", "r²SCAN relaxations and elastic bands of a clean wall in our DFT code, with starts or steps proposed by the learned potential PET-MAD (36 atoms): 241 s on 16 vCPUs (AMD EPYC).", "r²SCAN single points in our DFT code, with a search for lower electronic states (36 atoms): 31 s on 16 vCPUs (AMD EPYC).", "PBEsol relaxation of the unit cell in our DFT code, with starts or steps proposed by the learned potential PET-MAD, and its Berry phases, 2 runs (4 atoms): 61 to 63 s each on 8 vCPUs (Intel Xeon).", "PBEsol relaxations and elastic bands of a clean wall in our DFT code, with starts or steps proposed by the learned potential PET-MAD (36 atoms): 355 s on 16 vCPUs (Intel Xeon).", "PBEsol single points in our DFT code, with a search for lower electronic states (36 atoms): 29 s on 16 vCPUs (AMD EPYC)."]}